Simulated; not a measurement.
{"material": "amorphous SiO₂/largely crystalline HfO₂ with an oxide layer of 50% Ge and 50% Mo", "family": "dipole layers between amorphous silica and largely crystalline hafnia", "design": {"dopant": "Mo", "codopant": "Ge", "share": 50}, "added_cations_1e14_per_cm2": {"Ge": 3.63, "Mo": 3.63}, "method": "Learned potentials made this structure. NEP89 quenched the two films, and PET-MAD relaxed them, and then, with every mass set to 25 u, melted the middle of the stack at 5000 K, held it at 3200 K for 4.5 ps, cooled it to 1400 K in 9 ps and then to 100 K, and relaxed it. r²SCAN at 500 eV (PAW, Γ point, dipole correction) then relaxed it for up to 12 steps, towards 0.12 eV/Å. Atoms tagged 0 stayed where the potentials put them, and those tagged 2 moved as one body. The undoped stacks' and crystalline oxides' values were calculated beforehand in the DFT code, with the same PAW files. A threshold shift is the vacuum step of a blank, which is the same stack with a layer of HfO₂, less this stack's.", "check_against_measurements": "This method missed its check: for six elements, differences between mean shifts were 0.32 V off, where 0.25 was allowed and predicting no change gives 0.44. That supports a large change's direction, and not its size. The other quantities are unchecked. No measured shift was compared for Ge. No measured shift was compared for Mo.", "limits": "There is no silicon channel, gate metal or fixed charge, and the layer was put at the interface by hand. The potentials have no explicit long-range electrostatics. PET-MAD's energies favour large dipoles more than r²SCAN's do, so it probably exaggerates differences between layers. The slab's free faces can set its gap. The melt's height is fixed by an assumed volume for each oxide, which the added thickness mostly repeats.", "note": "This is one small glass. Its step scatters from glass to glass by 0.6 to 1.2 V, depending on the layer, so only the mean of many is a prediction. A state's shares are as the DFT code divides it among the atoms, and another division would give other shares.", "zero_of_the_shifts": "The blank only adds HfO₂ to HfO₂, which should shift nothing, yet its vacuum step lies 0.26 ± 0.05 V from that of the stack with no layer, for an unknown cause. So the zero of these shifts is unsure by about that much, and those from the blank were mostly more negative than the measured ones.", "threshold_shift_of_all_cells_V": {"mean": -0.362, "standard_error": 0.067, "cells": 127, "mean_from_the_stack_with_no_layer": -0.097}, "r2SCAN": {"vacuum_step_hafnia_less_silica_eV": -1.578, "slab_gap_eV": 2.431, "highest_filled_state_shares": {"O": 0.95, "Si": 0.0, "Hf": 0.04, "Mo": 0.0, "Ge": 0.0}, "lowest_empty_state_shares": {"O": 0.39, "Si": 0.0, "Hf": 0.04, "Mo": 0.57, "Ge": 0.0}, "threshold_shift_V": -0.421, "largest_force_left_eV_per_angstrom": 0.116, "dopants": {"Ge": {"effective_coordination_number": 4.39, "oxygen_bond_angstrom": 1.795, "share_of_its_oxygens_on_Si": 0.0, "share_of_its_oxygens_on_Hf": 0.93}, "Mo": {"effective_coordination_number": 4.11, "oxygen_bond_angstrom": 1.794, "share_of_its_oxygens_on_Si": 0.06, "share_of_its_oxygens_on_Hf": 0.69}}, "Si_O_Si_bridges": 47, "oxygens_on_one_Si": 2, "O_O_bonds": 0}, "HSE06_on_that_structure": {"vacuum_step_hafnia_less_silica_eV": -1.655, "slab_gap_eV": 3.477}, "structure_from_the_learned_potentials": {"cell_angstrom": [10.5, 10.5, 30.0], "elements": "O O O O Si O O Si O O O Si O O Si O O Si O O O O O O O O O O Si O Si O Si O O Si O Si O O O O Si O Si O O Si O O Si Si Si O O Si O O O O O Si Si O Si Si O Si Si Si O O O O O O O O O O O Hf Hf O Hf Hf O O O O O O O O O O O O O Hf O Hf O Hf O O O Hf O O O O Hf O O O O O Hf O Hf O Hf Hf Hf Hf Hf Hf Hf Hf O O O Hf Hf O O Hf O O O Hf O Hf O O O Mo O O Ge O O Ge Ge O Mo O Mo O O Mo O O O O O O Ge O O O", "tags": "1011110101001111001100110100100110001000100101010101011100000001010010011121111122212121112221212222221212111222111122121121111121221222222211121111111111111111111111111111", "positions_angstrom": [[1.183, 1.788, 10.008], [8.316, 8.392, 5.428], [4.348, 5.21, 9.616], [1.459, 0.385, 12.257], [1.395, 1.862, 11.632], [9.482, 5.468, 19.195], [6.318, 6.711, 5.249], [4.396, 2.31, 11.521], [1.421, 1.264, 5.503], [6.483, 0.483, 10.129], [6.534, 1.057, 5.928], [5.37, 5.598, 5.941], [2.118, 8.401, 11.394], [4.098, 9.611, 10.154], [8.531, 8.902, 11.5], [0.097, 2.742, 12.098], [9.181, 1.003, 5.57], [1.27, 0.757, 8.8], [7.616, 10.043, 12.232], [8.033, 2.095, 11.646], [0.269, 9.429, 5.704], [5.67, 9.144, 5.736], [8.678, 4.652, 12.151], [3.134, 7.462, 9.021], [2.613, 5.385, 7.544], [6.65, 5.78, 10.879], [7.86, 4.992, 8.105], [8.038, 2.604, 7.286], [5.149, 5.228, 11.008], [3.978, 0.631, 5.704], [2.709, 4.539, 6.16], [9.143, 6.158, 10.054], [2.722, 8.765, 9.922], [3.137, 3.019, 6.457], [5.168, 0.045, 8.002], [8.206, 8.943, 8.328], [1.519, 9.716, 9.333], [0.126, 0.5, 6.087], [1.202, 4.577, 5.568], [2.591, 0.856, 7.873], [2.853, 2.502, 12.026], [9.595, 8.329, 7.75], [6.825, 8.054, 6.011], [1.095, 8.787, 13.782], [2.78, 1.459, 6.372], [4.259, 1.727, 10.001], [8.992, 4.563, 5.766], [8.182, 6.004, 11.369], [10.44, 6.802, 5.776], [5.49, 1.352, 12.316], [10.389, 5.257, 6.248], [1.068, 9.309, 12.271], [3.793, 6.082, 8.385], [8.296, 7.419, 12.13], [9.371, 3.595, 9.863], [6.926, 0.894, 11.636], [3.939, 5.173, 5.272], [8.042, 10.459, 7.763], [7.034, 8.044, 7.64], [0.086, 0.824, 7.699], [4.993, 6.322, 7.342], [9.786, 8.22, 6.134], [7.77, 4.099, 6.756], [8.161, 8.865, 9.92], [9.235, 4.966, 8.975], [4.976, 0.331, 9.551], [6.305, 4.276, 6.098], [5.329, 0.082, 6.378], [9.173, 3.244, 11.452], [7.97, 1.132, 6.651], [10.423, 5.112, 7.883], [10.083, 9.257, 11.647], [9.952, 5.222, 16.046], [9.794, 3.65, 21.083], [5.7, 7.118, 24.696], [10.293, 1.931, 19.071], [7.139, 5.028, 15.802], [2.352, 2.069, 19.215], [3.843, 3.693, 18.025], [1.611, 10.151, 18.338], [8.462, 1.866, 22.934], [1.742, 8.863, 24.323], [4.329, 0.115, 23.223], [1.763, 3.581, 21.087], [9.576, 3.617, 23.223], [5.278, 4.959, 17.005], [5.741, 5.361, 22.74], [3.668, 7.931, 14.35], [5.065, 1.362, 18.842], [5.055, 0.066, 21.129], [8.142, 7.113, 24.749], [2.89, 0.114, 24.747], [3.214, 5.365, 22.935], [9.907, 0.15, 21.165], [0.449, 7.116, 24.695], [4.47, 3.631, 20.795], [5.7, 3.614, 24.698], [0.492, 8.863, 22.738], [2.89, 3.614, 24.751], [1.742, 5.364, 24.323], [8.141, 0.114, 24.747], [6.994, 8.863, 24.324], [8.2, 6.934, 17.492], [1.743, 1.862, 24.323], [4.486, 7.076, 21.102], [0.491, 5.365, 22.736], [7.638, 1.459, 19.832], [0.695, 9.134, 20.69], [4.725, 5.959, 18.817], [3.213, 1.866, 22.934], [8.464, 8.864, 22.934], [8.462, 5.365, 22.933], [5.864, 5.391, 20.462], [6.994, 3.74, 20.751], [9.859, 7.172, 21.104], [1.691, 3.069, 15.598], [8.141, 3.616, 24.75], [5.74, 1.856, 22.741], [8.632, 7.352, 19.437], [0.49, 1.855, 22.739], [0.9, 1.679, 20.755], [3.164, 1.043, 16.909], [6.993, 1.862, 24.325], [3.019, 7.009, 18.633], [1.776, 7.714, 15.243], [0.531, 5.35, 20.597], [5.528, 8.706, 20.558], [8.587, 3.134, 19.52], [4.328, 3.616, 23.227], [5.914, 1.857, 20.584], [2.89, 7.114, 24.748], [5.741, 8.862, 22.74], [7.032, 7.038, 20.62], [9.579, 0.115, 23.222], [6.993, 5.364, 24.325], [3.213, 8.864, 22.933], [0.45, 3.616, 24.692], [4.328, 7.116, 23.224], [5.7, 0.115, 24.696], [0.449, 0.115, 24.695], [2.874, 8.374, 16.939], [1.129, 1.886, 17.521], [1.552, 7.455, 19.885], [9.579, 7.115, 23.221], [4.019, 8.872, 19.119], [10.39, 0.55, 16.656], [8.725, 3.412, 17.482], [6.416, 8.651, 17.088], [0.251, 8.141, 16.468], [2.0, 0.03, 20.983], [4.532, 2.127, 17.409], [9.811, 8.984, 18.962], [2.291, 5.255, 19.5], [2.998, 3.648, 19.74], [0.114, 9.529, 17.463], [5.142, 3.735, 11.58], [8.372, 5.121, 17.003], [5.117, 9.91, 16.918], [4.733, 6.596, 13.872], [5.544, 2.996, 16.346], [1.413, 5.842, 14.638], [1.286, 4.698, 16.127], [6.321, 7.123, 13.918], [4.357, 6.148, 12.106], [0.866, 3.981, 17.758], [5.596, 7.131, 16.638], [4.506, 5.253, 15.02], [6.892, 8.819, 18.901], [3.397, 9.884, 17.725], [2.529, 5.886, 16.89], [7.62, 9.149, 16.029], [6.857, 4.835, 18.407]]}, "structure_after_r2SCAN": {"cell_angstrom": [10.5, 10.5, 30.0], "elements": "O O O O Si O O Si O O O Si O O Si O O Si O O O O O O O O O O Si O Si O Si O O Si O Si O O O O Si O Si O O Si O O Si Si Si O O Si O O O O O Si Si O Si Si O Si Si Si O O O O O O O O O O O Hf Hf O Hf Hf O O O O O O O O O O O O O Hf O Hf O Hf O O O Hf O O O O Hf O O O O O Hf O Hf O Hf Hf Hf Hf Hf Hf Hf Hf O O O Hf Hf O O Hf O O O Hf O Hf O O O Mo O O Ge O O Ge Ge O Mo O Mo O O Mo O O O O O O Ge O O O", "tags": "1011110101001111001100110100100110001000100101010101011100000001010010011121111122212121112221212222221212111222111122121121111121221222222211121111111111111111111111111111", "positions_angstrom": [[1.189, 1.791, 10.006], [8.316, 8.392, 5.428], [4.331, 5.234, 9.64], [1.42, 0.379, 12.249], [1.38, 1.858, 11.63], [9.17, 5.542, 19.255], [6.318, 6.711, 5.249], [4.382, 2.285, 11.532], [1.421, 1.264, 5.503], [6.467, 0.475, 10.14], [6.534, 1.057, 5.928], [5.37, 5.598, 5.941], [2.099, 8.403, 11.404], [4.087, 9.599, 10.159], [8.502, 8.89, 11.497], [0.083, 2.741, 12.091], [9.181, 1.003, 5.57], [1.27, 0.757, 8.8], [7.607, 10.04, 12.239], [8.018, 2.093, 11.636], [0.269, 9.429, 5.704], [5.67, 9.144, 5.736], [8.663, 4.649, 12.151], [3.121, 7.463, 9.018], [2.613, 5.385, 7.544], [6.608, 5.779, 10.924], [7.86, 4.992, 8.105], [8.038, 2.604, 7.286], [5.11, 5.215, 11.045], [3.978, 0.631, 5.704], [2.709, 4.539, 6.16], [9.11, 6.156, 10.057], [2.706, 8.759, 9.926], [3.137, 3.019, 6.457], [5.168, 0.045, 8.002], [8.206, 8.943, 8.328], [1.513, 9.72, 9.336], [0.126, 0.5, 6.087], [1.202, 4.577, 5.568], [2.591, 0.856, 7.873], [2.842, 2.477, 12.044], [9.595, 8.329, 7.75], [6.825, 8.054, 6.011], [0.991, 8.806, 13.786], [2.78, 1.459, 6.372], [4.242, 1.706, 10.012], [8.992, 4.563, 5.766], [8.152, 5.999, 11.374], [10.44, 6.802, 5.776], [5.478, 1.334, 12.331], [10.389, 5.257, 6.248], [1.028, 9.305, 12.262], [3.793, 6.082, 8.385], [8.254, 7.414, 12.142], [9.366, 3.599, 9.865], [6.916, 0.889, 11.643], [3.939, 5.173, 5.272], [8.042, 10.459, 7.763], [7.034, 8.044, 7.64], [0.086, 0.824, 7.699], [4.993, 6.322, 7.342], [9.786, 8.22, 6.134], [7.77, 4.099, 6.756], [8.131, 8.858, 9.919], [9.235, 4.966, 8.975], [4.966, 0.318, 9.554], [6.305, 4.276, 6.098], [5.329, 0.082, 6.378], [9.157, 3.244, 11.449], [7.97, 1.132, 6.651], [10.423, 5.112, 7.883], [10.058, 9.231, 11.609], [9.689, 5.344, 16.102], [9.408, 3.713, 21.164], [5.318, 7.173, 24.792], [9.912, 2.017, 19.149], [6.878, 5.081, 15.95], [1.963, 2.127, 19.294], [3.535, 3.733, 18.128], [1.27, 10.17, 18.405], [8.08, 1.922, 23.03], [1.36, 8.919, 24.418], [3.946, 0.17, 23.319], [1.394, 3.654, 21.171], [9.194, 3.672, 23.319], [5.058, 4.976, 17.14], [5.358, 5.416, 22.836], [3.459, 7.857, 14.414], [4.67, 1.398, 18.959], [4.698, 0.111, 21.23], [7.759, 7.168, 24.844], [2.508, 0.169, 24.843], [2.831, 5.42, 23.031], [9.527, 0.194, 21.235], [0.067, 7.172, 24.79], [4.092, 3.678, 20.887], [5.318, 3.669, 24.794], [0.11, 8.918, 22.833], [2.508, 3.669, 24.846], [1.359, 5.419, 24.418], [7.759, 0.169, 24.842], [6.612, 8.918, 24.42], [7.846, 6.989, 17.606], [1.36, 1.917, 24.418], [4.113, 7.132, 21.188], [0.108, 5.42, 22.832], [7.251, 1.541, 19.885], [0.336, 9.193, 20.78], [4.399, 5.99, 18.912], [2.831, 1.921, 23.03], [8.082, 8.919, 23.029], [8.079, 5.42, 23.028], [5.511, 5.43, 20.583], [6.619, 3.777, 20.907], [9.492, 7.227, 21.196], [1.492, 3.108, 15.68], [7.759, 3.671, 24.846], [5.358, 1.911, 22.836], [8.268, 7.402, 19.541], [0.108, 1.911, 22.834], [0.497, 1.758, 20.84], [2.828, 1.076, 16.999], [6.611, 1.918, 24.42], [2.695, 7.049, 18.747], [1.546, 7.725, 15.287], [0.184, 5.41, 20.689], [5.166, 8.755, 20.656], [8.175, 3.233, 19.593], [3.945, 3.671, 23.322], [5.54, 1.908, 20.684], [2.508, 7.169, 24.844], [5.359, 8.917, 22.836], [6.676, 7.071, 20.736], [9.196, 0.17, 23.317], [6.611, 5.419, 24.42], [2.831, 8.92, 23.029], [0.068, 3.671, 24.788], [3.946, 7.171, 23.319], [5.318, 0.171, 24.792], [0.067, 0.17, 24.79], [2.585, 8.4, 17.013], [0.762, 1.944, 17.608], [1.221, 7.498, 20.008], [9.196, 7.17, 23.317], [3.667, 8.923, 19.22], [10.036, 0.603, 16.744], [8.424, 3.483, 17.552], [6.103, 8.691, 17.196], [-0.013, 8.23, 16.445], [1.609, 0.11, 21.064], [4.192, 2.159, 17.502], [9.482, 8.986, 18.998], [1.919, 5.295, 19.543], [2.637, 3.696, 19.809], [-0.217, 9.561, 17.507], [5.131, 3.706, 11.566], [8.176, 5.2, 17.087], [4.797, 9.94, 17.025], [4.576, 6.554, 13.959], [5.27, 3.013, 16.489], [1.129, 5.856, 14.682], [1.051, 4.731, 16.177], [6.156, 7.105, 14.036], [4.287, 6.068, 12.18], [0.492, 4.016, 17.77], [5.301, 7.163, 16.746], [4.32, 5.23, 15.121], [6.544, 8.868, 19.024], [3.061, 9.919, 17.809], [2.231, 5.926, 16.971], [7.308, 9.197, 16.143], [6.583, 4.828, 18.588]]}, "run_times": ["melt and quench of 2 cells with the learned potential PET-MAD, 64 runs (172 atoms): 2,213 to 8,244 s each on 4 vCPUs (AMD EPYC, Intel Xeon).", "r²SCAN relaxation, 128 runs (172 atoms): 115 to 1,035 s each on 16 vCPUs (AMD EPYC, Intel Xeon).", "HSE06 single point, 4 runs (172 atoms): 483 to 725 s each on 16 vCPUs (AMD EPYC, Intel Xeon)."]}